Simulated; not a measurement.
{"formula": "Ba2LaOsO6", "space_group": "Fm-3m", "property": "altermagnetism and spin splitting", "method": {"name": "r²SCAN", "program": "dft", "known_error": "Its classing of a given order agreed with a second analysis for all 137 antiferromagnets in our tests, so it is as sure as the calculated order and structure."}, "notes": ["These values belong to the calculated collinear order, which may well not be the real one, and another order would have others.", "The values leave out spin–orbit coupling.", "The remaining notes are on the crystal's structure and ground state.", "The magnetic orders were compared without spin–orbit coupling, which is strong on Os, and can change which is lowest.", "r²SCAN can choose the wrong magnetic order, or give one to a crystal that really has none."], "caution": "The crystal's structure or ground state is in some doubt; see the notes after the results.", "structure": {"cell": {"a": 8.602}, "sites": [["Ba", "8c", 0.25, 0.25, 0.25], ["La", "4a", 0, 0, 0], ["Os", "4b", 0.5, 0.5, 0.5], ["O", "24e", 0.2722, 0, 0]], "relaxed_in": "r²SCAN", "starting_structure": "a calculated one from the Open Quantum Materials Database"}, "values": {"is_altermagnet": false, "largest_spin_moment_within_a_sphere_μB": 1.35}, "ground_state": {"method": "r²SCAN", "program": "dft", "energy_above_hull_meV_per_atom": 6, "magnetic_order": "antiferromagnetic"}, "notes_on_the_results": {"notes": ["In the calculated order, spins are opposed in 2/3 of the Os–Os pairs at 6.08 Å and in none at 8.60 Å. The real crystal's pattern can be another.", "It isn't an altermagnet, since a translation takes one spin's atoms to the other's, which makes the two spins' bands the same at every k-point. None of the orders that were searched is one.", "The remaining notes are on the crystal's structure and ground state.", "The crystal lies 6 meV per atom above another structure of this formula, one from our own calculations in space group C2/m.", "Without a U, the gap in r²SCAN of a compound with moments on an open d shell can be several times too narrow."]}}